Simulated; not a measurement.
{"formula": "Ba2Ir2Zn", "space_group": "Immm", "property": "relaxed structure and formation energy", "method": {"name": "r²SCAN", "program": "dft", "known_error": "On alloys and other crystals with few anions or none in our tests, it missed measured formation enthalpies by 0.05 eV per atom and volumes by 1.5% on average. Its competing phases and elements may have used any of our builds. Put on one zero, their energies agreed within 0.13 meV per atom in nine of ten, but about one magnetic run in fifty ended in another state."}, "notes": ["A learned potential took the relaxation's first steps, and DFT finished it. No distortion of lower symmetry was looked for, except any that an order of spins or orbitals brings, so the crystal may be unstable against one.", "The values with spin–orbit coupling rest on a further run, with no atom moved and the spins started along c. All the others leave it out.", "The hull is built from a list of measured and predicted phases of these elements, in the same method. Most of those were relaxed by a learned potential and then loosely by DFT, which in a few left the potential's cell as it was.", "In our tests the cohesive energies of 22 transition metals missed by 0.4 eV per atom on average, and a compound carries its elements' errors in proportion.", "The states at the Fermi level are averaged over about 0.1 eV.", "The formation energy is relative to bcc Ba, fcc Ir and hcp Zn.", "Our list of phases has no other structure of this formula, so none was compared.", "The magnetic orders were compared without spin–orbit coupling, which is strong on Ir, and can change which is lowest."], "caution": "Some of these results are doubtful; see the notes after them.", "values": {"formation_energy_eV_per_atom": -0.264, "energy_above_hull_meV_per_atom": 83, "cohesive_energy_eV_per_atom": 4.22, "band_gap_eV": 0.0, "states_at_fermi_level_per_eV_per_atom": 0.41, "unenhanced_sommerfeld_coefficient_mJ_per_K2_per_mol_of_atoms": 0.97, "density_g_per_cm3": 9.62, "volume_Å3_per_atom": 25.0, "magnetic_order": "antiferromagnetic", "kind_of_order_is_decided_in_this_method": false, "net_moment_μB_per_formula_unit": 0.0, "formation_energy_with_spin_orbit_eV_per_atom": -0.258, "band_gap_with_spin_orbit_eV": 0.0, "states_at_fermi_level_with_spin_orbit_per_eV_per_atom": 0.49, "dimensions_of_bonding": 3, "is_polar": false, "nearest_neighbours_Å": {"Ir–Ir": 2.58, "Ir–Zn": 2.64, "Ba–Ir": 3.28}, "neighbours": {"Ba": "6 Ir (4 at 3.28 and 2 at 3.51 Å), 4 Zn (2 at 3.30 and 2 at 3.95 Å) and 4 Ba at 3.69 Å", "Ir": "2 Ir at 2.58 and 2.69 Å, 2 Zn at 2.64 Å and 6 Ba (4 at 3.28 and 2 at 3.51 Å)", "Zn": "4 Ir at 2.64 Å and 8 Ba (4 at 3.30 and 4 at 3.95 Å)"}, "lowest_mixture_of_other_formulas": [{"formula": "Ba2IrZn", "space_group": "R3m", "share_of_atoms": 0.5, "formation_energy_eV_per_atom": -0.323, "structure_is_from": "OQMD"}, {"formula": "BaIr2", "space_group": "P4_332", "share_of_atoms": 0.375, "formation_energy_eV_per_atom": -0.362, "structure_is_by_analogy": true}, {"formula": "BaIrZn3", "space_group": "Imma", "share_of_atoms": 0.125, "formation_energy_eV_per_atom": -0.393, "structure_is_from": "OQMD"}], "energy_above_that_mixture_meV_per_atom": 83}, "structure": {"cell": {"a": 4.538, "b": 5.27, "c": 10.456}, "sites": [["Ba", "4i", 0, 0, 0.3096], ["Ir", "4g", 0, 0.2554, 0], ["Zn", "2b", 0, 0.5, 0.5]], "relaxed_in": "r²SCAN", "before_relaxation": {"source": "a calculated one from the Alexandria database", "space_group": "Immm", "cell": {"a": 4.692, "b": 5.209, "c": 10.548}, "sites": [["Ba", "4i", 0, 0, 0.3095], ["Ir", "4g", 0, 0.2506, 0], ["Zn", "2b", 0, 0.5, 0.5]]}}, "notes_on_the_results": {"notes": ["The magnetic order is undecided, since the lowest states are too close to rank with confidence. DFT often gives a metal weak moments that the real one lacks, so this one's may not be real."]}, "run_times": {"relaxation_and_ground_state": ["The learned potential PET-MAD, first guess at the structure, which DFT may not use (5 atoms): 10 s on 4 vCPUs (AMD EPYC).", "r²SCAN single point, 7 runs: from 11 s (5 atoms, 256 k-points, light settings) to 37 s (5 atoms, 768 k-points, spin-polarised) on 4 vCPUs (Intel Xeon), summing to 2.7 min.", "r²SCAN single point, 8 runs (spin-polarised): from 6 s (10 atoms, 128 k-points, light settings) to 18 s (20 atoms, 64 k-points, light settings) on 16 vCPUs, summing to 90 s.", "r²SCAN relaxation, 3 runs (spin-polarised): from 13 s (5 atoms, 320 k-points, 5 steps) to 45 s (5 atoms, 768 k-points, 7 steps) on 16 vCPUs, summing to 75 s.", "r²SCAN single point with band energies (10 atoms, 384 k-points, bands at 192 k-points, spin-polarised): 25 s on 16 vCPUs (Intel Xeon).", "r²SCAN single point with density of states (10 atoms, 108 k-points, 864-point k-mesh for the density of states, spin-polarised): 21 s on 16 vCPUs (Intel Xeon).", "r²SCAN+SOC single point with density of states (10 atoms, 108 k-points, 864-point k-mesh for the density of states): 2.5 min on 16 vCPUs (Intel Xeon).", "Together these used 1.8 vCPU-hours."]}}